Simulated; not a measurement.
{"formula": "CdZnSe2", "space_group": "I-42d", "property": "point defect", "of": {"defect": "Cd on Zn's site"}, "method": {"name": "r²SCAN+rVV10 supercell at one k-point, searched from several starting structures in PBEsol, corrected for its size, and set against HSE06's band edges", "program": "VASP 6.6.1, with our DFT code for the band edges and the permittivity, and pydefect 0.10.1 for the correction", "known_error": "This sort of defect wasn't checked systematically, but donors' levels deeper than 0.1 eV were 0.4 eV from measured ones on average, and anion vacancies' 0.6 eV; formation energies were 0.5 eV off for Schottky and Frenkel pairs, nearly all in halides, and a like calculation of neutral oxygen vacancies was 0.8 eV off."}, "notes": ["Charges from +2 to −2 were calculated, in a supercell of 48 atoms whose images lie 11.0 Å apart. There, at one mean-value k-point, away from Γ, VASP relaxed 13 defect structures with PBEsol, and then, with r²SCAN+rVV10, the best at each charge that the defect held. A relaxation stops, often at its first step in the second functional, once it is predicted to gain under 4 meV more in the first or 8 meV in the second, and that gain is counted. One that runs out of steps may have up to 50 meV left. The size correction (after Kumagai and Oba) uses a static permittivity of 9.7.", "An electron that might trap itself beside it wasn't sought. Only the nearest neighbours are listed, so longer bonds may be left out.", "The remaining notes are on the crystal's structure and ground state.", "The gap in r²SCAN+rVV10 is typically 20 to 30% too narrow, by our tests."], "caution": "Some of these results are doubtful; see the notes after them.", "structure": {"cell": {"a": 5.895, "c": 11.604}, "sites": [["Cd", "4a", 0, 0, 0], ["Zn", "4b", 0, 0, 0.5], ["Se", "8d", 0.278, 0.25, 0.125]], "relaxed_in": "r²SCAN+rVV10", "starting_structure": "a calculated one from the Alexandria database"}, "values": {"host_band_gap_eV": 1.9, "stable_charges": [0], "transition_levels": [], "formation_energy_with_fermi_level_at_valence_band_top_eV": {"0": 0.1}, "formation_energy_with_fermi_level_in_mid_gap_eV": 0.1, "growth_for_these_energies": {"favours_the_defect": "most", "chemical_potentials_from_elements_at_0_K_eV": {"Cd": 0.0, "Zn": -0.2}, "in_equilibrium_with": ["solid CdSe from the Materials Project", "solid ZnSe from the Materials Project"]}}, "ground_state": {"method": "r²SCAN+rVV10", "program": "our DFT code", "energy_above_hull_meV_per_atom": 4, "magnetic_order": "none"}, "notes_on_the_results": {"notes": ["Aligned by the mean electrostatic potential, HSE06's valence-band top lies 0.30 eV below r²SCAN+rVV10's, and its conduction-band bottom 0.25 eV above r²SCAN+rVV10's, whose gap is 1.35 eV with the supercell's settings. Unless it is said below, a deep level stays put while those edges move, so its depth changes by that edge's shift.", "The defect is neutral at every Fermi level, with no level in the gap.", "At a charge of 0, it has 4 Se at 2.60 Å, where Zn had 4 Se at 2.45 Å.", "These energies put the crystal 4 meV per atom above its competing phases of other formulas, which is within the functional's error, so it is taken as level with them, which narrows the chemical potentials' range or fixes them.", "With the Fermi level at the valence-band top, the formation energy is 1.31 eV at a charge of +2. By these runs that charge is never stable, and in a larger cell the defect may not keep it."]}, "run_times": {"this_property": ["Our DFT code, r²SCAN single point, 2 runs (8 atoms): 6 s (75 k-points) and 8 s (200 k-points) on 4 vCPUs (AMD EPYC).", "Our DFT code, r²SCAN single point with band energies, 3 runs (8 atoms): from 6 s (75 k-points, bands at 3 k-points) to 10 s (5×5×5 k-mesh, bands at 4 k-points) on 4 vCPUs (AMD EPYC), summing to 26 s.", "Our DFT code, HSE06 single point (8 atoms, 75 k-points): 26 s on 16 vCPUs (AMD EPYC).", "Our DFT code, r²SCAN DFPT Γ-point phonons, permittivity and Born charges with their ground state (8 atoms, 147 k-points, further k-points of its own for the field's response): 54 s on 16 vCPUs (AMD EPYC).", "pydefect, finite-size charge corrections, 13 runs: 2 to 3 s each on 4 vCPUs (AMD EPYC), summing to 27 s.", "Its runs, timed or not, include those on the perfect crystal, and any on an element, but not those behind its hull of competing phases."]}}